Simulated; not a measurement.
{"formula": "MnF2", "space_group": "P4_2/mnm", "property": "sound speeds, the Debye temperature, and rough estimates of the thermal conductivity", "method": {"name": "Christoffel's equation for sound, starting from the crystal as relaxed in revPBE+D3", "program": "dft", "run_in": "revPBE+D3", "by_quantity": ["Debye temperature, longitudinal speed of sound, transverse speed of sound: revPBE+D3, from the elastic constants"], "in_general": "The elastic constants, from strained cells in the ground state's own method, give the speeds and the Debye temperature. Cahill's model gives the conductivity of a glass, and Slack's formula a rough one for the crystal, with no scattering calculated and the anharmonicity guessed from Poisson's ratio. In our test on 51 measured crystals, with r²SCAN's elastic constants, Slack's was typically off by a factor of 2.6, either way. The ground state's own program gives the stresses. Our own scripts fit the elastic constants to them, and apply the published formulas."}, "caution": "Some of these results are doubtful; see the notes after them.", "values": {"longitudinal_sound_speed_of_a_polycrystal_in_km/s": 5.55, "shear_sound_speed_of_a_polycrystal_in_km/s": 2.56, "Debye_mean_of_the_sound_speeds_in_km/s": 2.79, "highest_sound_speed_in_any_direction_in_km/s": 6.31, "lowest_sound_speed_in_any_direction_in_km/s": 1.38, "acoustic_impedance_of_a_polycrystal_in_MRayl": 21.3, "Debye_temperature_from_the_elastic_constants_in_K": 350, "least_lattice_thermal_conductivity_at_300_K_by_Cahill's_model_in_W/(m_K)": 0.93, "lattice_thermal_conductivity_at_300_K_by_Slack's_formula_in_W/(m_K)": 1.9}, "structure": {"cell": {"a": 4.91, "c": 3.337}, "sites": [["Mn", "2a", 0, 0, 0], ["F", "4f", 0.3031, 0.3031, 0]], "relaxed_in": "revPBE+D3", "starting_structure": "a measured one from the Crystallography Open Database"}, "notes_on_the_results": {"notes": ["Sound, from the elastic constants by the DFT code's revPBE+D3: in a polycrystal 5.55 km/s lengthwise and 2.56 in shear, from a bulk modulus of 84.5 GPa, a shear modulus of 25.2 GPa and a density of 3.84 g/cm³. Its acoustic impedance is 21.3 MRayl.", "The three waves' speeds in km/s are 4.96, 4.14 and 2.59 along a; 6.18, 2.59 and 2.59 along c. Over all directions they range from 1.38 to 6.31.", "Debye temperature: 350 K, from a mean speed of 2.79 km/s, which is over the single crystal's directions and weights the slowest waves most.", "Cahill's model gives 0.93 W/(m K) at 300 K for the conductivity that its lattice would have as a glass, which is roughly the least that it could have.", "Slack's formula gives 1.9 W/(m K) at 300 K, for 6 atoms in the primitive cell and a Grüneisen parameter of 2.26, which is only guessed from Poisson's ratio, 0.36. No scattering of phonons was calculated."], "on_the_method": {"caveats": ["D3's coefficients change steeply with this crystal's size, which may have given it a false cell, energy, modulus or magnetic order."]}}, "run_times": {"this_calculation": ["revPBE+D3 relaxation in a fixed cell for the elastic constants, 2 runs (6 atoms, 216 k-points, spin-polarised, 5 steps): 14 to 35 s each on 16 vCPUs (Intel Xeon).", "revPBE+D3 relaxation in a fixed cell for the elastic constants, 3 runs (6 atoms, 216 k-points, spin-polarised): from 10 s (1 step) to 16 s (4 steps) on 4 vCPUs (Intel Xeon), summing to 41 s.", "Together these used 16 vCPU-minutes."]}}